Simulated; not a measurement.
{"formula": "SrCrF5", "space_group": "P2_12_12_1", "property": "altermagnetism and spin splitting", "method": {"name": "r²SCAN+U (U = 1 eV on Cr)", "program": "dft", "known_error": "Its classing of a given order agreed with a second analysis for all 137 antiferromagnets in our tests, and r²SCAN overstated the largest splitting by 40% in the one metal that we set against photoemission (Yang et al., arXiv:2405.12575)."}, "notes": ["These values belong to the calculated collinear order, which may well not be the real one, and another order would have others.", "In the calculated order, spins are opposed in all of the Cr–Cr pairs at 3.65 Å and in none at 4.99 Å. The real crystal's pattern can be another.", "The splittings leave out spin–orbit coupling, and are between each band and the same band of the other spin at its k-point. A mean splitting is over a mesh of 251 k-points that is skewed to keep off the planes where symmetry allows no splitting. Bands are paired in order of energy, which understates a splitting where they cross.", "The remaining notes are on the crystal's structure and ground state.", "In our tests on five chlorides and bromides, the gap in r²SCAN with a U was up to 1.5 eV too narrow. We have tested no fluoride, whose gap may be several eV too narrow.", "r²SCAN+U can choose the wrong magnetic order, or give one to a crystal that really has none."], "caution": "Some of these results are doubtful; see the notes after them.", "structure": {"cell": {"a": 4.989, "b": 5.591, "c": 13.292}, "sites": [["Sr", "4a", 0.2437, 0.1558, 0.3412], ["Cr", "4a", 0.1738, 0.8614, 0.5883], ["F", "4a", 0.0068, 0.1236, 0.5244], ["F", "4a", 0.0793, 0.3688, 0.8068], ["F", "4a", 0.0641, 0.1338, 0.9791], ["F", "4a", 0.1219, 0.9328, 0.1691], ["F", "4a", 0.159, 0.3955, 0.1555]], "relaxed_in": "r²SCAN+U (U = 1 eV on Cr)", "starting_structure": "a guess, made by putting other elements into another crystal's structure, and relaxing or resizing it with learned potentials"}, "values": {"is_altermagnet": true, "largest_spin_moment_within_a_sphere_μB": 2.37, "wave_type": "d", "mean_splitting_in_the_top_1_eV_of_filled_states_eV": 0.0, "mean_splitting_in_the_bottom_1_eV_of_empty_states_eV": 0.0, "largest_splitting_in_those_filled_states_eV": 0.002, "is_clearly_below_other_sorts_of_order": false, "best_other_order_less_best_altermagnet_meV_per_magnetic_atom": 0.1}, "ground_state": {"method": "r²SCAN+U", "program": "dft", "energy_above_hull_meV_per_atom": 0, "magnetic_order": "antiferromagnetic", "kind_of_order_is_decided_in_this_method": false}, "notes_on_the_results": {"notes": ["It is an altermagnet, of d-wave type. No translation or inversion takes one spin's atoms to the other's, but a twofold screw rotation does. So the two spins' bands are split, with a sign that changes across two surfaces through Γ. Of the orders that were searched, the best that isn't an altermagnet lies within 0.5 meV per Cr of it, which is too close to rank. That compares the best order of each sort on the structure and k-points of the search's rougher runs, and so leaves out what each gains by relaxing. An order that alternates from cell to cell is no altermagnet. For each of the 7 distinct ways to double the cell, the one that is most like this order was also run, with no atom moved from this order's own relaxed structure. The lowest of those, which alternates across the (001) planes, lies within 0.5 meV per Cr of it, which is too close to rank. The energy that is given for the best other order counts the lowest of the doubled cells too.", "The remaining notes are on the crystal's structure and ground state.", "The magnetic order is undecided, since the lowest states are too close to rank with confidence.", "The gap depends on the order: in r²SCAN+U and on the same k-points, another state, with a net moment of 1.5 μB per formula unit, has a gap that is 0.31 eV narrower."]}, "run_times": {"this_property": ["r²SCAN+U single point with band energies (28 atoms, 100 k-points, bands at 125 k-points, spin-polarised): 87 s on 16 vCPUs (AMD EPYC).", "r²SCAN+U single point, 8 runs (spin-polarised): from 26 s (28 atoms, 64 k-points) to 80 s (56 atoms, 32 k-points) on 16 vCPUs (AMD EPYC), summing to 5.9 min.", "Together these used 2.0 vCPU-hours."]}}